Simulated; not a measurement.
{"formula": "Ba3LuRu2O9", "space_group": "P6_3/mmc", "property": "magnetocrystalline anisotropy and orbital moments", "method": {"name": "r²SCAN with spin–orbit coupling, in the projected form, by second variation", "program": "dft", "known_error": "Our tests hardly cover such a crystal, and so don't give its error. r²SCAN has no unique form for spins that can tilt. On 60 random magnets with small cells, in the DFT code but with older PAW data and coarser k-meshes, the spin–orbit part in its multicollinear form, which we trust less, differed from the projected form's by a median of 21%, and had the other sign for 6. In the projected form, second variation came within 10% of self-consistent runs for 56 of the 58 of those that had both."}, "notes": ["With 4d and 5d ions we have set three insulators against measurements, whose sizes are uncertain by a factor of two or three. For SrRu₂O₆ and NaOsO₃ r²SCAN gave the measured easy axis, but a smaller size, by up to about five times, or fifteen with canting left out. For (NH₄)₂ReF₆, with rubidium standing in for its ammonium, it gave about twice the size that a powder's susceptibility suggests, and the other sign.", "The anisotropy is for 0 K, and includes the dipolar energy. We haven't tested the orbital moments against measurements.", "An element's sites are numbered as they come in the structure.", "The remaining notes are on the crystal's structure and ground state.", "r²SCAN can choose the wrong magnetic order, or give one to a crystal that really has none."], "caution": "The crystal's structure or ground state is in some doubt; see the notes after the results.", "structure": {"cell": {"a": 5.881, "c": 14.334}, "sites": [["Ba", "2b", 0, 0, 0.25], ["Ba", "4f", "1/3", "2/3", 0.0959], ["Lu", "2a", 0, 0, 0], ["Ru", "4f", "1/3", "2/3", 0.6608], ["O", "6h", 0.5111, 0.0222, 0.25], ["O", "12k", 0.1742, 0.3484, 0.587]], "relaxed_in": "r²SCAN", "starting_structure": "a calculated one from the Materials Project"}, "values": {"anisotropy_constant_MJ_per_m3": -3.65, "anisotropy_energy_meV_per_magnetic_atom": -2.4, "easy_plane_at_right_angles_to": "c", "direction_is_clear_of_the_known_error": null, "orbital_moments_μB": {"spins along c": {"Ru": -0.018, "O1": 0.006, "O2": 0.005}, "spins along a": {"Ru": 0.016, "O1": 0.006, "O2": 0.005}}}, "ground_state": {"method": "r²SCAN", "program": "dft", "energy_above_hull_meV_per_atom": 0, "magnetic_order": "antiferromagnetic"}, "notes_on_the_results": {"notes": ["In the calculated order, spins are parallel out to 2.56 Å, and opposed in all of the Ru–Ru pairs at 5.72 Å and in none at 5.88 Å. The real crystal's pattern can be another.", "These values may be far off, even in sign, since it is an insulator whose Ru has a d orbital of the minority spin that is 61% full.", "Spin–orbit coupling is added to the collinear state by second variation. In r²SCAN the spin moments within atomic spheres are Ru ±1.35, O1 ±0.09, O2 ±0.12 μB. Without spin–orbit coupling, and on a rough k-mesh, the gap is about 0.7 eV.", "The spins come out lying in the plane at right angles to c. Along c they cost 2.45 meV per magnetic atom more, so K = −3.65 MJ/m³.", "In meV per magnetic atom, the energy along a less that along c is made of −2.44 from spin–orbit coupling in second variation and +0.00 from the dipolar fields between the atoms (without a sample's shape). Half the change in each element's spin–orbit energy is Ba +0.17, Lu −0.13, Ru −2.61, O −0.04. That splits what two elements cause together equally between them, and would add up to the first part if second order were exact.", "Orbital moments are means over a site's atoms, projected on orthogonalised (Löwdin) atomic orbitals, in second variation, and positive where parallel to the atom's spin.", "The dipolar part is summed over the spin density of the run without spin–orbit coupling. It leaves out each atom's field on itself, taking an atom to be all the points that lie nearest to it. With touching spheres as the atoms, it would be −0.01 meV per magnetic atom, in place of +0.00.", "In its projected form, r²SCAN sees the spin density only along the direction that is being tested, so a tilt of the spins away from that direction has no exchange field.", "The finest k-mesh has 400 points, with a smearing of 0.05 eV. The directions are compared by their free energies at that smearing. The PAW data and the cutoff, of 594 eV, are the defaults of the DFT code.", "The remaining notes are on the crystal's structure and ground state.", "Without a U, the gap in r²SCAN of a compound with moments on an open d shell can be several times too narrow.", "The ground state leaves out spin–orbit coupling, which is strong on Ru, and can change or remove the moments, and with them the order and any gap."]}, "run_times": {"this_property": ["r²SCAN single point (30 atoms, 50 k-points, spin-polarised): 32 s on 8 vCPUs (Intel Xeon).", "NumPy and SciPy, dipolar sum over the spin density: 26 s on 8 vCPUs (Intel Xeon).", "r²SCAN single point with force-theorem magnetic anisotropy, continued from the converged state, 2 runs (30 atoms, 50 k-points, spin-polarised): 2.2 min and 6.0 min (400-point k-mesh for the non-self-consistent bands) on 8 vCPUs (Intel Xeon).", "Together these used 74 vCPU-minutes."]}}